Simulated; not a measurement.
{"formula": "SrGeO4H2", "space_group": "I-42d", "property": "lattice thermal conductivity", "of": {"temperature_K": 300}, "method": {"name": "harmonic phonons by finite displacements in r²SCAN", "program": "Our DFT code for the forces and phonopy 4.13 for the interpolation, with our own scripts for the force constants and sums", "known_error": "In our tests of r²SCAN, 11 of 136 crystals with a measured structure had an imaginary mode, and in 7 crystals whose lowest mode was at 20i to 73i cm⁻¹, VASP's lay within 9 cm⁻¹ of it."}, "notes": ["Wavevectors q are in the reciprocal axes of the conventional cell.", "The remaining notes are on the crystal's structure and ground state.", "A real form can lie above another if it is made at high pressure or temperature. DFT can also misrank two forms, as r²SCAN puts rutile above anatase, and hcp Co above bcc.", "The gap in r²SCAN is typically 20 to 30% too narrow, by our tests."], "caution": "Some of these results are doubtful; see the notes after them.", "structure": {"cell": {"a": 7.329, "c": 6.723}, "sites": [["Sr", "4a", 0, 0, 0], ["Ge", "4b", 0, 0, 0.5], ["O", "16e", 0.0871, 0.172, 0.3438], ["H", "8d", 0.6747, 0.25, 0.125]], "relaxed_in": "r²SCAN", "starting_structure": "a calculated one from the Materials Project"}, "values": {"conductivity_W_per_m_K": null}, "ground_state": {"method": "r²SCAN", "program": "our DFT code", "energy_above_hull_meV_per_atom": 16, "magnetic_order": "none"}, "notes_on_the_results": {"notes": ["No conductivity was calculated, since the Boltzmann equation needs every phonon to be real.", "There are imaginary modes at 4 of the 4 wavevectors that were calculated. The lowest calculated mode is 832i cm⁻¹ at the zone-boundary point q = (0, 0, 1). It has 84% of its kinetic energy on H and 11% on O, and moves the atoms mostly perpendicular to c. H moves furthest. So the crystal would distort at 0 K, unless zero-point motion prevents it. Heat can make such a structure stable, which harmonic phonons can't show.", "The remaining notes are on the crystal's structure and ground state.", "The crystal lies 16 meV per atom above another structure of this formula, one from our own calculations in space group Cc."]}, "run_times": {"this_property": ["Our DFT code, r²SCAN single point, 15 runs (16 atoms, 4×4×4 k-mesh): 13 to 17 s each on 4 vCPUs (AMD EPYC), summing to 3.6 min.", "Our DFT code, r²SCAN single point, 43 runs (32 atoms, 32 k-points): 7 to 14 s each on 16 vCPUs (AMD EPYC), summing to 7.1 min.", "Our DFT code, r²SCAN DFPT permittivity and Born charges with their ground state (16 atoms, 4×4×4 k-mesh, further k-points of its own for the field's response): 14 s on 4 vCPUs (Intel Xeon 6975P-C).", "phonopy, phonon spectrum and thermal properties from given force constants (16 atoms): 5 s on 4 vCPUs (AMD EPYC).", "phonopy, phonon density of states from given force constants (16 atoms): 3 s on 4 vCPUs (AMD EPYC).", "Together these used 2.2 vCPU-hours."]}}